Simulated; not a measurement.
{"title": "Selective deposition: the packing of a layer of BuSH [butanethiol] on bare Co(0001)", "series": [{"series": "Selective deposition: a layer of BuSH [butanethiol] on each surface", "what_changes": "the surface"}, {"series": "Selective deposition: a layer of each inhibitor on bare Co(0001)", "what_changes": "the inhibitor"}], "layer": "a layer of C₄H₉S from BuSH, held by S–Co bonds", "equation": "BuSH → C₄H₉S* + ½ H₂", "notation": "A star marks what is bound to the surface.", "method": {"slab": "The slab was cut from the bulk crystal, with 4 atomic layers. The lowest 2 are held at the bulk's places. Its pattern was then repeated in a wider cell. For this record DFT relaxed all but the 56 held atoms of the slab's 112 (Co₁₁₂), in a periodic cell of 13.03 by 13.03 Å at 120° (1.47 nm²) that is 27.5 Å high.", "dft": "Plane-wave PAW DFT, with a cutoff of 510 eV (around which the plane waves fade out), a 2×2 mesh of k-points shifted from Γ by 0.5 and 0.5 of a step, Gaussian smearing of 0.2 eV and a dipole correction. Each gas is one molecule in a box, at the same cutoff. Structures were converged on r²SCAN+rVV10's own forces, nearly always to 0.04 eV/Å, and to 0.1 unless a doubt says otherwise, by our optimiser, in which a learned potential only chooses the next point. Each energy is then a single point with a search for lower electronic states, magnetic ones included. That search keeps the slab's magnetic order.", "form": "Its form is the product of a first reaction on the clean face: scission of its S–H bond. Our rule on r²SCAN+rVV10's rates picked it as the likeliest to last, of the forms that were calculated. The hydrogen that it leaves on the face is taken to go as H₂, with no barrier calculated. The fragment may well go on to lose more, which this layer leaves out.", "search": "Molecules were added one at a time, from 981 starts in all, which the potential PET-MAD (PET-MAD-S 1.6, learned from r²SCAN without spin), with D3(BJ) added, relaxed and ranked. The molecules could change their sites, and evenly spaced starts were tried too. The best were also annealed from 450 K with a second learned potential. At each listed coverage DFT took a few steps from the best few of each search, and relaxed the lowest. A lower packing may exist."}, "known_errors": ["This method's transition states missed our check against measurements: r²SCAN+rVV10 put 18 of 19, mostly of small molecules on silicon and metals, lower against the gas than experiments do, and was off by 0.38 eV on average (76% of their mean size, or 3.7 decades in a rate at 250 °C), and rev-vdW-DF2 by 0.30 eV (59%). A second check judged r²SCAN+rVV10's mean errors by pass marks that we fixed beforehand. Its measurements are mostly of small molecules, and its desorptions mostly of weakly bound ones, near 200 K. The 55 free-energy barriers to desorption from metals were 22% off, mostly too high, which passes, but is no better than guessing one value for all (rev-vdW-DF2 was 30% off, mostly too low, and misses). Without Au and Ag r²SCAN+rVV10's error is 32%, which would miss. The 31 on bare oxides and graphite were 18% off, which passes (rev-vdW-DF2 was 29% off, and misses). The 20 prefactors of desorption were 1.5 decades off, mostly too high, which only just passes, but is no better than guessing one value for all. The 16 free-energy barriers to a first reaction on metals were 26% off, mostly too low, which misses (rev-vdW-DF2 was 26% off, mostly too low, and misses). The 14 free-energy barriers to a layer's decomposition on metals were 51% off, mostly too high, which misses, and is no better than guessing one value for all (rev-vdW-DF2 was 50% off, and misses). The worst was four times too high, in a perfect layer that left its fragments no free site, and 3 more layers gave no value. The 10 chances that a precursor reacts at a collision were 4.2 decades off, too high in 8, which misses, and is no better than guessing one value for all (rev-vdW-DF2 was 4.0 decades off, too high in 8, and misses). About half of those references are our estimates from the dose that saturates a face, whereas the calculation is for its best site. The 12 chances that H₂ or CH₄ reacts at a collision with a metal were 1.6 decades off, too high in 12, which passes (rev-vdW-DF2 was 1.0 decades off, too high in 10, and passes). The 43 full layers' densities were 27% off, which misses. On metals the outcome was right for 42 of 43 molecules that react on heating, and 18 of 27 that leave whole, which misses. Another 5 of its slowest cases hadn't ended. No rate was checked for a precursor of Mo, Ru or Hf, on a native oxide, or for any precursor on a layer.", "Of 30 random early layers that were searched again, twice as hard and from another seed, 28 (nine on conductors) were compared in r²SCAN+rVV10, as the other two had since been given another form. The full layer's count changed in 10 (36%), by one molecule in seven and by two in three, so its density is rough. At the same coverage the mean energy of adding moved by 0.05 eV on average (4% of its mean size), either way. The first molecule's moved by over 0.1 eV in five, and by 0.69 eV (32%) at most.", "Every molecule takes one form, that of the first on the clean face, and counts only if it lies about as close to the face as that. Later reactions, such as further bonds to the face or cross-links, are left out, as are the barriers to adding each molecule. The cell holds a whole number of molecules, so the density comes in steps of 0.68 per nm². A real layer has disorder and gaps that so small a cell can't show.", "Energies are electronic ones, extrapolated to no smearing, with no zero-point, thermal or entropy terms and no spin–orbit coupling. They hold for this slab and coverage, and the slab's size wasn't varied for this case.", "These are calculated steps on ideal slabs, and no forecast of whether or where a film grows, even where the methods agree. A rule that we built on such steps called 22 of 50 published cases of selective deposition rightly (44%), where always saying “no selectivity” gets 25."], "coverages": {"about": "An energy of adding is the equation's, for each molecule that was added since the row before, and is negative where that is favourable. Heights are those of each molecule's top atom above the clean face's four highest heavy atoms. The hidden share and the widest opening (a circle's diameter) are of the molecules' van der Waals spheres, seen from straight above. The spacing is the mean distance to the nearest molecule's foot. Charges are Bader's, for each molecule's largest fragment. All but the energies are r²SCAN+rVV10's.", "in_order": [{"molecules": 0, "per_nm2": 0.0, "dipole_e_Å": 0.04, "cell's_moment_muB": 200.0, "work_function_eV": 5.09}, {"molecules": 1, "per_nm2": 0.7, "energy_of_adding_eV": {"r²SCAN+rVV10": -2.1, "rev-vdW-DF2": -1.96, "optB88-vdW": -1.96, "RPBE": -0.8}, "bonds_to_the_face": {"S–Co": {"for_each_molecule": 3.0, "mean_Å": 2.2}}, "heights_Å": [4.7], "spacing_Å": 13.0, "hidden_share": 0.21, "widest_opening_Å": 8.8, "charge_e": -0.4, "dipole_e_Å": 0.63, "cell's_moment_muB": 200.0, "work_function_eV": 4.37}, {"molecules": 2, "per_nm2": 1.4, "bonds_to_the_face": {"S–Co": {"for_each_molecule": 3.0, "mean_Å": 2.22}}, "heights_Å": [4.6, 4.6], "spacing_Å": 6.2, "hidden_share": 0.42, "widest_opening_Å": 7.3, "charge_e": -0.43, "dipole_e_Å": 1.02, "cell's_moment_muB": 200.4, "work_function_eV": 3.9}, {"molecules": 3, "per_nm2": 2.0, "bonds_to_the_face": {"S–Co": {"for_each_molecule": 3.0, "mean_Å": 2.24}}, "heights_Å": [4.6, 4.6, 4.6], "spacing_Å": 4.8, "hidden_share": 0.64, "widest_opening_Å": 5.2, "charge_e": -0.46, "dipole_e_Å": 1.22, "cell's_moment_muB": 200.1, "work_function_eV": 3.65}, {"molecules": 4, "per_nm2": 2.7, "bonds_to_the_face": {"S–Co": {"for_each_molecule": 3.0, "mean_Å": 2.26}}, "heights_Å": [4.5, 4.7, 4.7, 4.8], "spacing_Å": 4.8, "hidden_share": 0.85, "widest_opening_Å": 1.7, "charge_e": -0.46, "dipole_e_Å": 1.34, "cell's_moment_muB": 200.3, "work_function_eV": 3.5}, {"molecules": 5, "per_nm2": 3.4, "bonds_to_the_face": {"S–Co": {"for_each_molecule": 2.8, "mean_Å": 2.32}}, "heights_Å": [5.3, 5.4, 5.6, 5.9, 7.0], "spacing_Å": 4.5, "hidden_share": 0.9, "widest_opening_Å": 2.0, "charge_e": -0.44, "dipole_e_Å": 1.25, "cell's_moment_muB": 200.9, "work_function_eV": 3.63}, {"molecules": 6, "per_nm2": 4.1, "bonds_to_the_face": {"S–Co": {"for_each_molecule": 3.0, "mean_Å": 2.3}}, "heights_Å": [5.5, 5.5, 5.7, 6.4, 6.8, 7.0], "spacing_Å": 4.1, "hidden_share": 0.99, "widest_opening_Å": 0.7, "charge_e": -0.45, "dipole_e_Å": 1.52, "cell's_moment_muB": 200.9, "work_function_eV": 3.29}, {"molecules": 7, "per_nm2": 4.8, "bonds_to_the_face": {"S–Co": {"for_each_molecule": 2.7, "mean_Å": 2.31}}, "heights_Å": [6.3, 6.4, 6.9, 6.9, 6.9, 7.1, 7.1], "spacing_Å": 4.5, "hidden_share": 1.0, "widest_opening_Å": 0.3, "charge_e": -0.44, "dipole_e_Å": 1.41, "cell's_moment_muB": 200.5, "work_function_eV": 3.43}, {"molecules": 8, "per_nm2": 5.4, "bonds_to_the_face": {"S–Co": {"for_each_molecule": 2.8, "mean_Å": 2.3}}, "heights_Å": [7.2, 7.3, 7.4, 7.4, 7.4, 7.5, 7.5, 7.7], "spacing_Å": 4.0, "hidden_share": 1.0, "widest_opening_Å": 0.2, "charge_e": -0.44, "dipole_e_Å": 1.54, "cell's_moment_muB": 200.6, "work_function_eV": 3.26}, {"molecules": 9, "per_nm2": 6.1, "is": "the full layer", "bonds_to_the_face": {"S–Co": {"for_each_molecule": 2.9, "mean_Å": 2.28}}, "heights_Å": [7.9, 7.9, 7.9, 7.9, 7.9, 7.9, 7.9, 7.9, 8.0], "spacing_Å": 3.9, "hidden_share": 0.99, "widest_opening_Å": 0.3, "charge_e": -0.45, "dipole_e_Å": 1.7, "cell's_moment_muB": 200.5, "work_function_eV": 3.05}, {"molecules": 10, "per_nm2": 6.8, "is": "one more than the full layer", "bonds_to_the_face": {"S–Co": {"for_each_molecule": 3.0, "mean_Å": 2.28}}, "heights_Å": [7.9, 7.9, 7.9, 7.9, 7.9, 8.0, 8.0, 8.0, 8.1, 8.1], "spacing_Å": 3.6, "hidden_share": 0.99, "widest_opening_Å": 0.5, "charge_e": -0.46, "dipole_e_Å": 1.89, "cell's_moment_muB": 201.8, "work_function_eV": 2.83}]}, "full_layer": {"criterion": "By our own criterion the layer is full once further molecules would each gain over 1.5 eV less than the first, on average. That is, roughly and within bounds of our own, how much more weakly a molecule could bind and still be taken up and stay at 200 °C.", "molecules": 9, "per_nm2": 6.1, "count_by_each_method_among_the_listed_coverages": {"r²SCAN+rVV10": 9, "rev-vdW-DF2": 9, "optB88-vdW": 9, "RPBE": 9}}, "values": [{"quantity": "the energy of adding the first molecule", "eV": {"r²SCAN+rVV10": -2.1, "rev-vdW-DF2": -1.96, "optB88-vdW": -1.96, "RPBE": -0.8}}, {"quantity": "the mean energy of adding a molecule, up to the full layer", "eV": {"r²SCAN+rVV10": -1.93, "rev-vdW-DF2": -1.81, "optB88-vdW": -1.91, "RPBE": -0.39}}], "notes": ["On a 3×3 mesh of k-points, r²SCAN+rVV10 moves the first molecule's energy by +0.00 eV (0%).", "On a 3×3 mesh of k-points, r²SCAN+rVV10 moves the full layer's mean energy by +0.00 eV (0%)."], "structure": {"about": "The full layer as r²SCAN+rVV10 relaxed it, in Å, without the hydrogens on carbon. The vacuum lies along +z.", "cell_in_the_plane": [[13.03, 0.0], [-6.52, 11.29]], "molecules": ["C 7.25 6.08 19.08; C 7.69 6.85 17.85; C 7.25 6.19 16.54; C 7.69 6.98 15.33; S 7.06 6.24 13.76", "C 5.28 10.28 19.04; C 5.05 11.05 17.74; C 5.29 10.20 16.50; C 5.10 10.96 15.20; S 5.64 9.86 13.81", "C 9.81 3.07 19.01; C 10.10 3.74 17.67; C 9.53 2.96 16.49; C 9.78 3.59 15.14; S 8.85 2.59 13.88", "C -1.10 6.74 19.04; C -0.54 7.37 17.77; C -1.02 6.67 16.51; C -0.43 7.27 15.24; S -1.08 6.33 13.78", "C -3.33 10.17 19.01; C -3.86 10.70 17.68; C -3.28 9.94 16.49; C -3.85 10.40 15.16; S -3.23 9.28 13.82", "C 0.79 2.74 19.04; C 1.17 3.42 17.73; C 0.69 2.66 16.50; C 1.11 3.32 15.20; S 0.42 2.36 13.77", "C 3.16 6.32 19.05; C 3.54 7.01 17.75; C 3.21 6.18 16.52; C 3.63 6.83 15.22; S 3.19 5.73 13.79", "C 1.29 10.50 19.08; C 0.77 10.98 17.73; C 1.42 10.28 16.55; C 0.89 10.75 15.21; S 1.77 9.87 13.84", "C 4.95 2.47 19.04; C 5.43 3.01 17.70; C 4.83 2.26 16.51; C 5.33 2.77 15.18; S 4.68 1.69 13.81"], "atoms_of_the_face_that_they_are_bonded_to": "Co -4.23 8.35 12.03; Co -2.37 6.73 12.02; Co -1.81 9.21 12.03; Co -0.93 2.70 12.03; Co -0.44 5.11 12.00; Co -0.06 7.51 12.04; Co 7.01 9.99 12.03; Co 1.00 1.07 12.02; Co 1.38 3.47 12.00; Co 1.85 5.92 12.03; Co 2.29 8.32 11.98; Co -3.71 10.76 12.01; Co 3.29 1.92 12.05; Co 3.74 4.32 12.01; Co 4.17 6.72 11.99; Co 4.62 9.10 12.00; Co 5.17 0.29 12.03; Co 5.61 2.68 11.99; Co 6.06 5.06 11.97; Co 6.49 7.53 12.02; Co 0.48 9.92 12.02; Co 7.93 3.50 12.03; Co 8.41 5.93 12.02; Co 2.79 10.77 12.04; Co 9.83 1.88 12.03; Co 11.61 0.25 12.03"}, "run_times": ["search for a layer's packing with the learned potential PET-MAD and D3(BJ), 10 runs (126 to 252 atoms): 534 to 1,500 s each on 32 vCPUs (AMD EPYC).", "r²SCAN+rVV10 relaxation, with the learned potential PET-OMat choosing the steps, 4 runs (112 to 224 atoms): 368 to 1,169 s each on 32 vCPUs (AMD EPYC).", "r²SCAN+rVV10 single point, with a search for lower electronic states, 13 runs (112 to 252 atoms): 372 to 1,014 s each on 32 vCPUs (AMD EPYC, Intel Xeon).", "anneals by molecular dynamics, and relaxations with a learned potential, and not DFT, 10 runs (126 to 252 atoms): 42 to 162 s each on one shared H100.", "r²SCAN+rVV10 start of a relaxation, with the learned potential PET-OMat choosing the steps, 50 runs (126 to 252 atoms): 673 to 2,006 s each on 32 vCPUs (AMD EPYC, Intel Xeon).", "r²SCAN+rVV10 relaxation of a molecule in the DFT code, with the learned potential PET-MAD choosing the steps, 2 runs (2 to 15 atoms): 13 to 36 s each on 8 vCPUs (AMD EPYC).", "r²SCAN+rVV10 single point of a molecule in the DFT code, with a search for lower electronic states, 2 runs (2 to 15 atoms): 14 to 39 s each on 8 vCPUs (AMD EPYC).", "search for a layer's weakest molecule with the learned potential PET-MAD and D3(BJ) (238 atoms): 120 s on 16 vCPUs (AMD EPYC).", "rev-vdW-DF2 single point, with a search for lower electronic states, 12 runs (112 to 252 atoms): 227 to 429 s each on 32 vCPUs (AMD EPYC, Intel Xeon).", "optB88-vdW single point, with a search for lower electronic states, 12 runs (112 to 252 atoms): 256 to 546 s each on 32 vCPUs (AMD EPYC, Intel Xeon).", "RPBE single point, with a search for lower electronic states, 12 runs (112 to 252 atoms): 211 to 592 s each on 32 vCPUs (AMD EPYC, Intel Xeon).", "rev-vdW-DF2 single point of a molecule in the DFT code, with a search for lower electronic states, 2 runs (2 to 15 atoms): 14 to 28 s each on 8 vCPUs (AMD EPYC).", "optB88-vdW single point of a molecule in the DFT code, with a search for lower electronic states, 2 runs (2 to 15 atoms): 14 to 29 s each on 8 vCPUs (AMD EPYC).", "RPBE single point of a molecule in the DFT code, with a search for lower electronic states, 2 runs (2 to 15 atoms): 7 to 17 s each on 8 vCPUs (AMD EPYC).", "r²SCAN+rVV10 single point, with a search for lower electronic states, 3 runs (112 to 238 atoms): 618 to 816 s each on 60 vCPUs (AMD EPYC, Intel Xeon)."]}